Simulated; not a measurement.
{"formula": "HfNi4Ir", "space_group": "F-43m", "property": "magnetic ground state among collinear orders", "method": {"name": "r²SCAN", "program": "dft", "known_error": "On metals of V to Ni other than oxides and halides in our tests, it told rightly whether a magnet has a net moment or is an antiferromagnet in 82 of 96, made strong magnets' net moments 14% too large on average, and gave moments to 13 of 22 that have no magnetic order. Its competing phases and elements may have used one too. Put on one zero, their energies agreed within 0.13 meV per atom in nine of ten, but about one magnetic run in fifty ended in another state."}, "notes": ["The moments are spins alone, and a site's is that within a sphere whose radius is about 0.4 of its atom's shortest bond.", "The values with spin–orbit coupling rest on a further run, with no atom moved and the spins started along c. All the others leave it out.", "Moments that are too large can reverse the polarisation's sign, as they do in iron.", "In our tests r²SCAN made most magnetic metals' net moments too large, a few by over half. A weak moment can be several times too large, and even a large one may not be real."], "caution": "Some of these results are doubtful; see the notes after them.", "values": {"magnetic_order": "ferromagnetic", "kind_of_order_is_decided_in_this_method": true, "net_moment_μB_per_formula_unit": 1.62, "magnetisation_T": 0.25, "site_moments_μB": {"Hf": -0.11, "Ni": 0.43, "Ir": 0.32}, "spin_polarisation_at_fermi_level_percent": -32, "with_spin_orbit": {"sizes_of_spin_moments_μB": {"Ni": 0.39, "Ir": 0.26}, "net_spin_moment_μB_per_formula_unit": 1.43}, "without_it_on_the_same_k_points": {"sizes_of_spin_moments_μB": {"Ni": 0.4, "Ir": 0.27}, "net_spin_moment_μB_per_formula_unit": 1.45}, "list_of_orders": [{"order": "parallel spins", "energy_meV_per_magnetic_atom": 0}, {"order": "spins opposed in half of the Ni–Ni pairs at 2.39 Å (0.3 μB on Ni and 0.1 μB on Ir)", "energy_meV_per_magnetic_atom": 18.4}, {"order": "spins opposed in 2/3 of the Ni–Ni pairs at 2.39 Å (0.3 μB on Ni and no moment on Ir)", "energy_meV_per_magnetic_atom": 19.9}, {"order": "no moments", "energy_meV_per_magnetic_atom": 23}]}, "structure": {"cell": {"a": 6.681}, "sites": [["Hf", "4a", 0, 0, 0], ["Ni", "16e", 0.6235, 0.6235, 0.6235], ["Ir", "4c", 0.25, 0.25, 0.25]], "relaxed_in": "r²SCAN", "starting_structure": "a calculated one from the Alexandria database"}, "ground_state": {"method": "r²SCAN", "program": "dft", "energy_above_hull_meV_per_atom": 1}, "notes_on_the_results": {"notes": ["By their coarse meshes of k-points, the list's energies can be several meV off.", "The polarisation is averaged over about 0.1 eV, and is negative since it favours the minority spin.", "DFT often gives a metal weak moments that the real one lacks, so this one's may not be real.", "This is the lowest state found from 11 collinear starts. The list's distances and energies, per Ni or Ir atom, are from rougher runs with fewer k-points, on the structure relaxed from parallel spins. With the two compared states relaxed and with the full k-points, the best other state lies 17.7 meV per Ni or Ir atom higher."]}}